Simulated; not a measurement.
{"formula": "KNa2InCl4", "space_group": "P2/m", "property": "band gap", "method": {"name": "HSE06, without phonons or spin–orbit coupling, but for the values that name the coupling", "program": "dft", "known_error": "In our tests on 31 oxides and halides of Zn, Cd, Ga, In, Ge, Sn or Sb, HSE06's gap was nearly always narrower than the measured one, by 0.55 eV on average."}, "notes": ["Coordinates of k are in the reciprocal axes of the conventional cell."], "structure": {"cell": {"a": 7.133, "b": 4.109, "c": 7.47, "beta": 108.42}, "sites": [["K", "1a", 0, 0, 0], ["Na", "1f", 0, 0.5, 0.5], ["Na", "1g", 0.5, 0, 0.5], ["In", "1e", 0.5, 0.5, 0], ["Cl", "2m", 0.2347, 0, 0.7135], ["Cl", "2n", 0.258, 0.5, 0.2814]], "relaxed_in": "r²SCAN+rVV10", "starting_structure": "a calculated one from the Alexandria database"}, "values": {"band_gap_eV": 3.64, "gap_type": "indirect", "valence_top_at": "zone-boundary point k = (0, 0.5, 0)", "conduction_bottom_at": "zone-boundary point k = (0.5, 0.5, −0.5)", "least_direct_gap_eV": 3.84, "least_direct_gap_at": "zone-boundary point k = (0, 0.5, 0)", "band_gap_with_spin_orbit_eV": 3.61}, "ground_state": {"method": "r²SCAN+rVV10", "program": "dft", "energy_above_hull_meV_per_atom": 57, "band_gap_eV": 3.09, "magnetic_order": "none"}, "notes_on_the_results": {"notes": ["The gap with spin–orbit coupling is HSE06's, less the 0.03 eV that the coupling takes from the gap in r²SCAN on this structure."]}, "run_times": {"this_property": ["HSE06 single point with band energies (8 atoms, 45 k-points, bands at 8 k-points): 19 s on 16 vCPUs (Intel Xeon).", "r²SCAN single point, 2 runs (8 atoms): 6 s (50 k-points) and 21 s (200 k-points) on 4 vCPUs (Intel Xeon).", "r²SCAN single point with band energies, 2 runs (8 atoms, 50 k-points): 11 s (bands at 49 k-points) and 23 s (bands at 115 k-points) on 4 vCPUs (Intel Xeon).", "r²SCAN+SOC single point with band energies (8 atoms, 50 k-points, with a search for the band edges over many further k-points): 15 s on 16 vCPUs (Intel Xeon).", "Together these used 13 vCPU-minutes.", "Of these, the runs added for a study of the band edges with spin–orbit coupling (methods run: r²SCAN, r²SCAN+SOC) used 8.1 vCPU-minutes.", "A calculation may also rest on runs that weren't added for it."]}}